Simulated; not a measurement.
{"formula": "C6H12N2O4", "space_group": "P2_1", "property": "effective masses", "method": {"name": "r²SCAN+rVV10 without spin–orbit coupling or phonons, as the bare bands' conductivity masses, averaged over each edge's carriers at 300 K", "program": "The DFT code and BoltzTraP2 26.3.1"}, "notes": ["A carrier's mass is the harmonic mean over directions.", "The distance to the next band is the least at one k-point, among the states within 0.1 eV of the edge.", "Coordinates of k are in the reciprocal axes of the conventional cell.", "The remaining notes are on the crystal's structure and ground state.", "In a crystal of molecules, the gap in r²SCAN+rVV10 was typically 35 to 45% narrower than by G₀W₀ in our tests."], "caution": "Some of these results are doubtful; see the notes after them.", "structure": {"cell": {"a": 4.778, "b": 14.662, "c": 5.911, "beta": 109.58}, "sites": [["C", "2a", 0.0273, 0, 0.2297], ["C", "2a", 0.2604, 0.467, 0.9559], ["C", "2a", 0.3069, 0.2882, 0.5539], ["C", "2a", 0.3383, 0.2516, 0.3206], ["C", "2a", 0.3944, 0.5417, 0.1436], ["C", "2a", 0.4257, 0.3272, 0.1809], ["H", "2a", 0.014, 0.5562, 0.6651], ["H", "2a", 0.0052, 0.3756, 0.0886], ["H", "2a", 0.1327, 0.9457, 0.3553], ["H", "2a", 0.1826, 0.0233, 0.1419], ["H", "2a", 0.1244, 0.223, 0.2111], ["H", "2a", 0.1845, 0.3523, 0.5146], ["H", "2a", 0.2248, 0.7046, 0.5362], ["H", "2a", 0.2895, 0.1808, 0.7521], ["H", "2a", 0.4227, 0.4518, 0.8675], ["H", "2a", 0.4333, 0.6492, 0.7878], ["H", "2a", 0.4691, 0.6257, 0.5188], ["H", "2a", 0.4713, 0.8015, 0.3157], ["O", "2a", 0.1486, 0.2265, 0.6487], ["O", "2a", 0.3161, 0.8338, 0.819], ["O", "2a", 0.4049, 0.5299, 0.3543], ["O", "2a", 0.4832, 0.613, 0.0646], ["N", "2a", 0.2064, 0.3842, 0.0672], ["N", "2a", 0.4354, 0.6789, 0.627]], "relaxed_in": "r²SCAN+rVV10", "starting_structure": "a measured one from the Crystallography Open Database"}, "values": {"electron_mass_mₑ": 3.3, "electron_masses_by_direction_mₑ": {"at 2° from a": 1.4, "along b": 6.4, "at 2° from the normal to the ab plane": 17}, "electron_density_of_states_mass_mₑ": 3.8, "effective_density_of_conduction_states_at_300_K_per_cm3": 1.8e+20, "conduction_bottom_at": "zone-boundary point k = (0, 0, 0.5)", "distance_to_the_next_conduction_band_eV": 0.0, "hole_mass_mₑ": 12, "hole_masses_by_direction_mₑ": {"along b": 7.4, "at 8° from the normal to the ab plane": 11, "at 8° from a": 45}, "hole_density_of_states_mass_mₑ": 13, "effective_density_of_valence_states_at_300_K_per_cm3": 1.2e+21, "valence_top_at": "zone-boundary point k = (0.5, 0, 0)", "distance_to_the_next_valence_band_eV": 0.0}, "ground_state": {"method": "r²SCAN+rVV10", "program": "dft", "energy_above_hull_meV_per_atom": 123, "magnetic_order": "none"}, "notes_on_the_results": {"notes": ["HSE06 puts the valence top at zone-boundary point k = (0, 0, 0.5), so the holes' masses may differ from these."], "on_the_method": {"known_error": "We have no test on crystals of molecules or on bands as narrow as its electrons' and holes', whose masses depend strongly on the functional, and whose real carriers often hop as small polarons."}}, "run_times": {"this_property": ["r²SCAN+rVV10 single point with band energies, 6 runs (48 atoms, 24 k-points): from 7 s (bands at 1 k-point) to 2.7 min (bands at 320 k-points) on 16 vCPUs, summing to 6.8 min.", "BoltzTraP2, band interpolation and Boltzmann transport (48 atoms, 8 bands, 553 irreducible k-points): 7 s on 4 vCPUs (AMD EPYC).", "Together these used 1.8 vCPU-hours."]}}